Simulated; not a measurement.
{"series": "Ions by the loss of F from TeOFₙ, in the gas", "what_changes": "the number of F ligands, n", "about": "These values are gathered from the members' own records, and the series may have further members that aren't given here. A pair of members is compared in the methods that have both. The methods disagree on it if two put it in opposite orders, each by more than any stated margin, and it's otherwise too close to tell if one is within that margin. Signs are counted likewise. A percentage is null where the mean size is within the margin. Agreement between methods doesn't show that they're right.", "quantities": [{"quantity": "the threshold at 0 K of dissociative attachment, with the electron on what is lost, in eV", "methods_and_checks": ["A threshold is the least energy that an electron has to bring for the parts at rest, with no barrier or resonance calculated, and a negative one means that the step gives out energy. Single points in PySCF, in a triple-zeta basis with diffuse functions (quadruple zeta for CCSD(T)), on ωB97X-D3(BJ) structures, with a shared spin–orbit shift and, unless the value is vertical, zero-point energy. A member may never have been made. Each ion has the lowest form that any start reached. Other isomers weren't searched for, and may lie lower. Thresholds of attachment aren't checked against measurements."], "members": [{"member": "e⁻ + TeOF → TeO + F⁻", "ωB97M-V": 0.36, "PBE0-D3(BJ)": 0.38, "r²SCAN-D4": 0.42, "B2GP-PLYP-D3(BJ)": 0.21, "CCSD(T)": 0.39}, {"member": "e⁻ + TeOF2 → TeOF + F⁻", "ωB97M-V": 0.73, "PBE0-D3(BJ)": 0.74, "r²SCAN-D4": 0.81, "B2GP-PLYP-D3(BJ)": 0.72, "CCSD(T)": 0.87}, {"member": "e⁻ + TeOF3 → TeOF2 + F⁻", "ωB97M-V": -1.41, "PBE0-D3(BJ)": -1.31, "r²SCAN-D4": -1.21, "B2GP-PLYP-D3(BJ)": -1.64, "CCSD(T)": -1.56}, {"member": "e⁻ + TeOF4 → TeOF3 + F⁻", "note": "ωB97M-V is 0.44 eV from CCSD(T) for this value, so the main value is unsure.", "ωB97M-V": -0.29, "PBE0-D3(BJ)": -0.27, "r²SCAN-D4": -0.15, "B2GP-PLYP-D3(BJ)": -0.19, "CCSD(T)": 0.15}], "agreement": {"margin": 0.05, "all methods": {"on_each_member's_sign": {"agree": 3, "disagree": 1}, "on_each_pair's_order": {"agree": 6, "disagree": 0}}, "PBE0-D3(BJ) against ωB97M-V": {"on_each_member's_sign": {"agree": 4, "disagree": 0}, "on_each_pair's_order": {"agree": 6, "disagree": 0}, "mean_difference": 0.0375, "mean_absolute_difference_as_percent_of_the_mean_size": 5.4, "mean_absolute_difference_in_changes_between_members_as_percent_of_their_mean_size": 3.8}, "r²SCAN-D4 against ωB97M-V": {"on_each_member's_sign": {"agree": 4, "disagree": 0}, "on_each_pair's_order": {"agree": 6, "disagree": 0}, "mean_difference": 0.12, "mean_absolute_difference_as_percent_of_the_mean_size": 17.2, "mean_absolute_difference_in_changes_between_members_as_percent_of_their_mean_size": 6.8}, "B2GP-PLYP-D3(BJ) against ωB97M-V": {"on_each_member's_sign": {"agree": 4, "disagree": 0}, "on_each_pair's_order": {"agree": 6, "disagree": 0}, "mean_difference": -0.0725, "mean_absolute_difference_as_percent_of_the_mean_size": 17.6, "mean_absolute_difference_in_changes_between_members_as_percent_of_their_mean_size": 16.0}, "CCSD(T) against ωB97M-V": {"on_each_member's_sign": {"agree": 3, "disagree": 1}, "on_each_pair's_order": {"agree": 6, "disagree": 0}, "mean_difference": 0.115, "mean_absolute_difference_as_percent_of_the_mean_size": 27.2, "mean_absolute_difference_in_changes_between_members_as_percent_of_their_mean_size": 26.6}}}, {"quantity": "the threshold at 0 K of dissociative ionisation, in eV", "methods_and_checks": ["A threshold is the least energy that an electron has to bring for the parts at rest, with no barrier or resonance calculated, and a negative one means that the step gives out energy. Single points in PySCF, in a triple-zeta basis with diffuse functions (quadruple zeta for CCSD(T)), on ωB97X-D3(BJ) structures, with a shared spin–orbit shift and, unless the value is vertical, zero-point energy. A member may never have been made. Each ion has the lowest form that any start reached. Other isomers weren't searched for, and may lie lower. The check that follows covers only the members that are marked as within it. On 16 measured thresholds of dissociative ionisation (of halomethanes, three hydrides and three carbonyls), ωB97M-V is off by a mean of 0.25 eV (2.1%), which passes the limit of 3% that was set beforehand, as do its trends."], "members": [{"member": "e⁻ + TeOF → TeO⁺ + F + 2 e⁻", "ωB97M-V": 13.02, "PBE0-D3(BJ)": 13.04, "r²SCAN-D4": 13.16, "B2GP-PLYP-D3(BJ)": 12.71, "CCSD(T)": 12.88}, {"member": "e⁻ + TeOF2 → TeOF⁺ + F + 2 e⁻", "ωB97M-V": 13.53, "PBE0-D3(BJ)": 13.48, "r²SCAN-D4": 13.56, "B2GP-PLYP-D3(BJ)": 13.34, "CCSD(T)": 13.46}, {"member": "e⁻ + TeOF3 → TeOF2⁺ + F + 2 e⁻", "ωB97M-V": 12.92, "PBE0-D3(BJ)": 12.86, "r²SCAN-D4": 13.04, "B2GP-PLYP-D3(BJ)": 12.87, "CCSD(T)": 12.94}, {"member": "e⁻ + TeOF4 → TeOF3⁺ + F + 2 e⁻", "note": "The methods disagree on the spin of TeOF3⁺: the singlet is lower in r²SCAN-D4, by up to 0.03 eV. The relaxed TeOF3⁺ is taken as the triplet in every method. ωB97M-V is 0.40 eV from CCSD(T) for this value, so the main value is unsure.", "ωB97M-V": 14.02, "PBE0-D3(BJ)": 13.94, "r²SCAN-D4": 14.28, "B2GP-PLYP-D3(BJ)": 14.06, "CCSD(T)": 14.42}], "agreement": {"margin": 0.05, "all methods": {"on_each_member's_sign": {"agree": 4, "disagree": 0}, "on_each_pair's_order": {"agree": 5, "disagree": 1}}, "PBE0-D3(BJ) against ωB97M-V": {"on_each_member's_sign": {"agree": 4, "disagree": 0}, "on_each_pair's_order": {"agree": 6, "disagree": 0}, "mean_difference": -0.0425, "mean_absolute_difference_as_percent_of_the_mean_size": 0.4, "mean_absolute_difference_in_changes_between_members_as_percent_of_their_mean_size": 8.1}, "r²SCAN-D4 against ωB97M-V": {"on_each_member's_sign": {"agree": 4, "disagree": 0}, "on_each_pair's_order": {"agree": 6, "disagree": 0}, "mean_difference": 0.138, "mean_absolute_difference_as_percent_of_the_mean_size": 1.0, "mean_absolute_difference_in_changes_between_members_as_percent_of_their_mean_size": 18.6}, "B2GP-PLYP-D3(BJ) against ωB97M-V": {"on_each_member's_sign": {"agree": 4, "disagree": 0}, "on_each_pair's_order": {"agree": 5, "disagree": 1}, "mean_difference": -0.127, "mean_absolute_difference_as_percent_of_the_mean_size": 1.1, "mean_absolute_difference_in_changes_between_members_as_percent_of_their_mean_size": 31.2}, "CCSD(T) against ωB97M-V": {"on_each_member's_sign": {"agree": 4, "disagree": 0}, "on_each_pair's_order": {"agree": 5, "disagree": 1}, "mean_difference": 0.0525, "mean_absolute_difference_as_percent_of_the_mean_size": 1.2, "mean_absolute_difference_in_changes_between_members_as_percent_of_their_mean_size": 44.9}}}, {"quantity": "the threshold at 0 K of dissociative attachment, with the electron on what remains, in eV", "methods_and_checks": ["A threshold is the least energy that an electron has to bring for the parts at rest, with no barrier or resonance calculated, and a negative one means that the step gives out energy. Single points in PySCF, in a triple-zeta basis with diffuse functions (quadruple zeta for CCSD(T)), on ωB97X-D3(BJ) structures, with a shared spin–orbit shift and, unless the value is vertical, zero-point energy. A member may never have been made. Each ion has the lowest form that any start reached. Other isomers weren't searched for, and may lie lower. Thresholds of attachment aren't checked against measurements."], "members": [{"member": "e⁻ + TeOF → TeO⁻ + F", "ωB97M-V": 1.95, "PBE0-D3(BJ)": 1.91, "r²SCAN-D4": 2.09, "B2GP-PLYP-D3(BJ)": 2.04, "CCSD(T)": 2.04}, {"member": "e⁻ + TeOF2 → TeOF⁻ + F", "ωB97M-V": 2.08, "PBE0-D3(BJ)": 2.07, "r²SCAN-D4": 2.3, "B2GP-PLYP-D3(BJ)": 2.13, "CCSD(T)": 2.23}, {"member": "e⁻ + TeOF3 → TeOF2⁻ + F", "ωB97M-V": -0.18, "PBE0-D3(BJ)": -0.22, "r²SCAN-D4": -0.03, "B2GP-PLYP-D3(BJ)": -0.35, "CCSD(T)": -0.14}, {"member": "e⁻ + TeOF4 → TeOF3⁻ + F", "ωB97M-V": -1.62, "PBE0-D3(BJ)": -1.62, "r²SCAN-D4": -1.39, "B2GP-PLYP-D3(BJ)": -1.63, "CCSD(T)": -1.29}], "agreement": {"margin": 0.05, "all methods": {"on_each_member's_sign": {"agree": 3, "disagree": 0, "too_close_to_tell": 1}, "on_each_pair's_order": {"agree": 6, "disagree": 0}}, "PBE0-D3(BJ) against ωB97M-V": {"on_each_member's_sign": {"agree": 4, "disagree": 0}, "on_each_pair's_order": {"agree": 6, "disagree": 0}, "mean_difference": -0.0225, "mean_absolute_difference_as_percent_of_the_mean_size": 1.5, "mean_absolute_difference_in_changes_between_members_as_percent_of_their_mean_size": 1.1}, "r²SCAN-D4 against ωB97M-V": {"on_each_member's_sign": {"agree": 3, "disagree": 0, "too_close_to_tell": 1}, "on_each_pair's_order": {"agree": 6, "disagree": 0}, "mean_difference": 0.185, "mean_absolute_difference_as_percent_of_the_mean_size": 12.7, "mean_absolute_difference_in_changes_between_members_as_percent_of_their_mean_size": 2.6}, "B2GP-PLYP-D3(BJ) against ωB97M-V": {"on_each_member's_sign": {"agree": 4, "disagree": 0}, "on_each_pair's_order": {"agree": 6, "disagree": 0}, "mean_difference": -0.01, "mean_absolute_difference_as_percent_of_the_mean_size": 5.5, "mean_absolute_difference_in_changes_between_members_as_percent_of_their_mean_size": 6.3}, "CCSD(T) against ωB97M-V": {"on_each_member's_sign": {"agree": 4, "disagree": 0}, "on_each_pair's_order": {"agree": 6, "disagree": 0}, "mean_difference": 0.153, "mean_absolute_difference_as_percent_of_the_mean_size": 10.5, "mean_absolute_difference_in_changes_between_members_as_percent_of_their_mean_size": 7.0}}}]}